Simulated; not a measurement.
{"formula": "Sc2Mg3", "space_group": "R-3m", "property": "electric field gradients and quadrupole couplings", "method": {"name": "r²SCAN", "program": "dft", "known_error": "In our tests on 74 crystals, none a known magnet or with a U, 83 quadrupole couplings lay typically 10% from the measured ones, but small ones can be far off, and in four salts with nearly degenerate d orbitals Fe's Mössbauer splittings were mostly 1.6 to 3 times too large."}, "notes": ["The gradients are for atoms at rest. Vzz is the tensor's principal value of largest size. A coupling is the size of eQVzz/h, for the isotope's tabulated quadrupole moment Q (Stone, IAEA, INDC(NDS)-0833, 2021). A site's number counts its element's sites in the structure's order.", "The gradients are those of the magnetic state, whose order, uneven filling of the orbitals or slight distortion can give a site a gradient or an asymmetry that the structure's symmetry forbids. Where it makes a site's atoms differ, the largest is given. An NQR line leaves out the hyperfine field of that order, which would split it."], "caution": "Some of these results are doubtful; see the notes after them.", "values": {"sites": {"Sc": {"Vzz_1e21_V_per_m2": 1.82, "asymmetry": 0.0, "Vzz_axis": "along c", "isotope": "45Sc", "quadrupole_coupling_size_MHz": 9.7, "highest_NQR_line_MHz": 2.08}, "Mg1": {"Vzz_1e21_V_per_m2": -1.2, "asymmetry": 0.0, "isotope": "25Mg", "quadrupole_coupling_size_MHz": 5.78, "highest_NQR_line_MHz": 1.73}, "Mg2": {"Vzz_1e21_V_per_m2": -0.88, "asymmetry": 0.0, "isotope": "25Mg", "quadrupole_coupling_size_MHz": 4.23, "highest_NQR_line_MHz": 1.27}}}, "structure": {"cell": {"a": 3.239, "c": 39.29}, "sites": [["Sc", "6c", 0, 0, 0.3998], ["Mg", "3a", 0, 0, 0], ["Mg", "6c", 0, 0, 0.1998]], "relaxed_in": "r²SCAN", "starting_structure": "a calculated one from the Alexandria database"}, "ground_state": {"method": "r²SCAN", "program": "dft", "energy_above_hull_meV_per_atom": 67, "magnetic_order": "ferromagnetic", "kind_of_order_is_decided_in_this_method": false}, "notes_on_the_results": {"notes": ["At Mg1 and Mg2, a coarser mesh of k-points may change the gradient by up to a quarter, or by 0.04 × 10²¹ V/m² where it is small.", "The remaining notes are on the crystal's structure and ground state.", "Another structure of this formula, one built by analogy with a form of YSc₄Mg₅, in space group P4/mmm, lies 65 meV per atom below the crystal.", "The magnetic order is undecided, since the lowest states are too close to rank with confidence. DFT often gives a metal weak moments that the real one lacks, so this one's may not be real."]}, "run_times": {"this_property": ["r²SCAN single point with electric field gradients, 2 runs (5 atoms, spin-polarised): 9 s (1,600 k-points) and 34 s (3,125 k-points) on 16 vCPUs."]}}